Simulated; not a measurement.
{"formula": "MnGeF4", "space_group": "Pmn2_1", "property": "electronic permittivity and Born charges", "method": {"name": "HSE06 perturbation theory, with the ions held, on the structure from r²SCAN+U (U = 1.7 eV on Mn), in its magnetic order and averaged over that order's domains", "program": "dft", "known_error": "In our tests of HSE06 on 15 magnetic insulators, beside four in which it gave no value or didn't finish, the electronic permittivity was typically 6% from the measured one, and no crystal's mean error was much over 10%, except in two compounds of Eu, whose values were 20 and 51% too high."}, "notes": ["The indices and the reflectance, at normal incidence, hold well below the gap and above the vibrations, and the polarisability is by Clausius and Mossotti's relation. A single permittivity is a mean over directions, and the single index and the reflectance follow from the mean electronic permittivity. The principal indices are listed lowest first, and the birefringence is their spread.", "Tensors have x along a and y in the plane of a and b, and a Born tensor is that of the atom at its site's listed position, with a row for each direction of the field. An element's sites are numbered in the structure's order.", "The remaining notes are on the crystal's structure and ground state.", "In our tests on five chlorides and bromides, the gap in r²SCAN with a U was up to 1.5 eV too narrow. We have tested no fluoride, whose gap may be several eV too narrow.", "r²SCAN+U can choose the wrong magnetic order, or give one to a crystal that really has none."], "caution": "Some of these results are doubtful; see the notes after them.", "values": {"electronic_permittivity": 2.5, "refractive_index": 1.58, "principal_refractive_indices": [1.576, 1.581, 1.586], "birefringence": 0.01, "reflectance_below_the_gap": 0.051, "electronic_polarisability_Å3_per_formula_unit": 7.08, "electronic_permittivity_tensor": [[2.5, 0, 0], [0, 2.48, 0], [0, 0, 2.52]], "born_charges_e": [{"site": "Mn", "mean": 2.48, "tensor": [[2.58, 0, 0], [0, 2.59, 0.07], [0, 0.17, 2.28]]}, {"site": "Ge", "mean": 2.45, "tensor": [[2.17, 0, 0], [0, 2.63, 0.18], [0, 0.15, 2.55]]}, {"site": "F1", "mean": -1.23, "tensor": [[-0.85, 0, 0], [0, -1.59, -0.06], [0, 0.03, -1.25]]}, {"site": "F2", "mean": -1.26, "tensor": [[-0.57, 0, 0], [0, -1.08, -0.68], [0, -0.89, -2.12]]}, {"site": "F3", "mean": -1.22, "tensor": [[-1.66, -0.71, 0.12], [-0.54, -1.28, 0.13], [0.24, 0.26, -0.73]]}]}, "structure": {"cell": {"a": 6.591, "b": 3.902, "c": 6.924}, "sites": [["Mn", "2a", 0, 0.0186, 0], ["Ge", "2a", 0, 0.5593, 0.4868], ["F", "2a", 0, 0.5205, 0.1002], ["F", "2a", 0, 0.7882, 0.7256], ["F", "4b", 0.2031, 0.8641, 0.3994]], "relaxed_in": "r²SCAN+U (U = 1.7 eV on Mn)", "starting_structure": "a calculated one from the Alexandria database"}, "ground_state": {"method": "r²SCAN+U", "program": "dft", "energy_above_hull_meV_per_atom": 107, "magnetic_order": "antiferromagnetic"}, "notes_on_the_results": {"notes": ["The structure's stability wasn't tested in HSE06. In r²SCAN+U a vibration at Γ is imaginary, at 33i cm⁻¹.", "The remaining notes are on the crystal's structure and ground state.", "The crystal's relaxation moved far from the starting structure."]}, "run_times": {"this_property": ["HSE06 single point (24 atoms, 2×2×2 k-mesh, spin-polarised): 14 s on 16 vCPUs (AMD EPYC).", "HSE06 DFPT permittivity and Born charges with their ground state (24 atoms, 2×2×2 k-mesh, further k-points of its own for the field's response, spin-polarised): 2.7 min on 32 vCPUs (AMD EPYC).", "Together these used 91 vCPU-minutes."]}}